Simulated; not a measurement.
{"formula": "SrMgF4", "space_group": "P2_1/c", "property": "relaxed structure and formation energy", "method": {"name": "r²SCAN", "program": "dft", "known_error": "On oxides and halides in our tests, it missed measured formation enthalpies by 0.07 eV per atom and volumes by 1% on average. Its competing phases and elements may have used any of our builds. Put on one zero, their energies agreed within 0.13 meV per atom in nine of ten, but about one magnetic run in fifty ended in another state."}, "notes": ["A learned potential took the relaxation's first steps, and DFT finished it. No distortion of lower symmetry was looked for, except any that an order of spins or orbitals brings, so the crystal may be unstable against one.", "The hull is built from a list of measured and predicted phases of these elements, in the same method. Most of those were relaxed by a learned potential and then loosely by DFT, which in a few left the potential's cell as it was.", "A label such as F1 counts that element's sites, in the structure's order.", "The formation energy is relative to fcc Sr (ferromagnetic in r²SCAN, unlike the real metal; the moments lower that metal by about 8 meV per Sr atom), hcp Mg and F₂ molecules.", "The gap of a halide in r²SCAN is typically 25 to 35% too narrow, by our tests."], "caution": "Some of these results are doubtful; see the notes after them.", "structure": {"cell": {"a": 7.536, "b": 5.562, "c": 7.862, "beta": 101.84}, "sites": [["Sr", "4e", 0.1764, 0.2284, 0.4089], ["Mg", "4e", 0.3339, 0.7269, 0.2031], ["F", "4e", 0.1116, 0.5165, 0.1661], ["F", "4e", 0.1635, 0.5057, 0.639], ["F", "4e", 0.3299, 0.6745, 0.9493], ["F", "4e", 0.4408, 0.0933, 0.7802]], "relaxed_in": "r²SCAN", "before_relaxation": {"source": "a calculated one from the Alexandria database", "space_group": "P2_1/c", "cell": {"a": 7.698, "b": 5.64, "c": 7.929, "beta": 100.64}, "sites": [["Sr", "4e", 0.1718, 0.2268, 0.4042], ["Mg", "4e", 0.3373, 0.7273, 0.2014], ["F", "4e", 0.1134, 0.5192, 0.167], ["F", "4e", 0.1693, 0.5044, 0.6354], ["F", "4e", 0.331, 0.6647, 0.9472], ["F", "4e", 0.4397, 0.0922, 0.7865]]}}, "values": {"formation_energy_eV_per_atom": -4.014, "energy_above_hull_meV_per_atom": 24, "cohesive_energy_eV_per_atom": 5.18, "band_gap_eV": 7.81, "gap_is_direct": true, "least_direct_gap_eV": 7.81, "density_g_per_cm3": 3.87, "volume_Å3_per_atom": 13.44, "magnetic_order": "none", "dimensions_of_bonding": 3, "is_polar": false, "nearest_neighbours_Å": {"Mg–F": 1.95, "Sr–F": 2.39}, "neighbours": {"Sr": "8 F at 2.39 to 2.91 Å [1 more F at 3.27 Å]", "Mg": "6 F at 1.95 to 2.02 Å [MgF₆ octahedron, angles 78 to 98°]", "F1": "1 Mg at 2.02 Å and 3 Sr (1 at 2.43, 1 at 2.46 and 1 at 2.57 Å)", "F2": "1 Mg at 1.96 Å and 3 Sr (1 at 2.39, 1 at 2.47 and 1 at 2.91 Å)", "F3": "2 Mg at 2.01 and 2.02 Å (156° apart) and 1 Sr at 2.51 Å", "F4": "2 Mg at 1.95 and 2.00 Å (140° apart) and 1 Sr at 2.61 Å"}, "shortest_distances_of_other_pairs_Å": {"Sr–Mg": 3.47, "Mg–Mg": 3.71, "Sr–Sr": 3.94}, "lowest_mixture_of_other_formulas": [{"formula": "MgF2", "space_group": "P4_2/mnm", "share_of_atoms": 0.5, "formation_energy_eV_per_atom": -3.835, "structure_is_from": "the Materials Project"}, {"formula": "SrF2", "space_group": "Fm-3m", "share_of_atoms": 0.5, "formation_energy_eV_per_atom": -4.24, "structure_is_from": "the Materials Project"}], "energy_above_that_mixture_meV_per_atom": 24}, "measured": ["Measured on SrMgF4 (Cmcm): density 3.9 g/cm³ (X-ray density, X-ray powder diffraction).", "Measured on SrMgF4 (P21): volume 13.31 Å³/atom (298 K, diffraction).", "Measured on SrMgF4 (P21): volume 13.20 Å³/atom (150 K, diffraction)."], "notes_on_the_results": {"notes": ["In a separate calculation of its elastic constants at 0 K, a strain lowered the structure's energy, so it came out mechanically unstable. These values are for it undistorted.", "Through its 8 F, Sr shares edges with 6 Sr and 4 Mg, and corners with 2 Mg. Through its 6 F, Mg shares edges with 4 Sr, and corners with 2 Sr and 4 Mg (Mg–F–Mg 140 to 156°).", "Another structure of this formula, a measured one (COD 2012071) in space group P2_1, lies 8 meV per atom below the crystal. That structure has a formation energy of −4.022 eV per atom and 13.2 Å³ per atom, and is listed with 72 atoms in its primitive cell. On its own mesh of k-points, that structure's gap is 7.7 eV in r²SCAN.", "No moments survive from a start with parallel spins.", "The band gap is direct, at Γ."]}, "run_times": {"relaxation_and_ground_state": ["The learned potential PET-MAD, first guess at the structure, which DFT may not use (24 atoms): 12 s on 4 vCPUs (Intel Xeon).", "r²SCAN single point (24 atoms, 32 k-points, spin-polarised): 29 s on 4 vCPUs (AMD EPYC).", "r²SCAN single point (24 atoms, 120 k-points): 10 s on 16 vCPUs (AMD EPYC).", "r²SCAN relaxation (24 atoms, 32 k-points, 5 steps): 8 s on 16 vCPUs (AMD EPYC).", "r²SCAN single point with band energies (24 atoms, 32 k-points, bands at 91 k-points): 18 s on 16 vCPUs (AMD EPYC).", "r²SCAN single point with band energies (24 atoms, 32 k-points, bands at 11 k-points): 13 s on 4 vCPUs (AMD EPYC).", "Together these used 13 vCPU-minutes."]}}